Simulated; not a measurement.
{"title": "Ga in place of In, by its depth in InP(001)-2×4 with mixed dimers", "sort": "surface segregation", "process": "epitaxy on InP from the vapour, or its doping, pretreatment or contamination", "equation": "Ga (deep) + In (shallow) → Ga (shallow) + In (deep)", "surface": "InP(001)-2×4 with mixed dimers: one In–P dimer on a whole layer of paired In atoms. It is clean.", "series": [{"series": "surface segregation, as the dopant changes (its sublattice: cation sites; crystal: InP; face: (001)-2×4 with mixed dimers; cover: none)", "what_changes": "the dopant", "here": "Ga"}, {"series": "surface segregation, as the face changes (dopant: Ga; its sublattice: cation sites; crystal: InP; cover: none)", "what_changes": "the face", "here": "(001)-2×4 with mixed dimers"}], "method": {"slab": "The slab has 11 atomic layers, and was built at the bulk's r²SCAN+rVV10 lattice constants. Its lowest two layers are held, as is the underside's ending of H on three dangling bonds in four. The top's reconstruction and cover were chosen, and weren't tested against others. The dopant was relaxed from the lattice's sites. No other form, such as an interstitial, was searched for. For this record DFT relaxed all but the 56 held atoms of the slab's 188 (GaIn₈₁P₈₂H₂₄), in a periodic cell of 16.65 by 16.65 Å at 90° (2.77 nm²) that is 27.5 Å high.", "dft": "Plane-wave PAW DFT in our DFT code, with a cutoff of 510 eV (around which the plane waves fade out), the single k-point (0.25, 0.25), Gaussian smearing of 0.02 eV and a dipole correction. Structures were converged on r²SCAN+rVV10's own forces, to 0.03 eV/Å unless a doubt says otherwise, by our optimiser, in which a learned potential only chooses the next point. Each energy is then a single point with a search for lower electronic states, magnetic ones included. The values in HSE06-D3(BJ), rev-vdW-DF2, RPBE and ωB97M-V are such single points on r²SCAN+rVV10's structures, and not those methods' own minima or saddles. RPBE has no dispersion term, so can put a state that dispersion binds, as it does a large adsorbed molecule, far too high.", "search": "Each slab was relaxed by DFT from the built lattice, with no search for rebuilt forms, so a lower form may exist."}, "known_errors": ["This sort of step missed our check against measurements. Against 6 measured segregation enthalpies on Si(001) and Ge(001), r²SCAN+rVV10 was off by 0.29 eV on average (53% of their mean size), and too low in 4. On the same structures the error was 0.30 eV (53%) in HSE06-D3(BJ), 0.26 eV (47%) in rev-vdW-DF2, 0.28 eV (51%) in RPBE. Of 9 differences over 0.3 eV between those cases, r²SCAN+rVV10 had the right sign in 8, and was off by 0.39 eV (72%) on average. The references are all one laboratory's, from growth that may not have reached equilibrium, and no compound was checked.", "On our structures, mostly of non-metals, VASP's single points repeated 133 of r²SCAN+rVV10's barriers to 0.008 eV on average (1% of their mean size), and 159 reaction energies to 0.012 eV (1%). A finer k-mesh moved such values by under 0.01 eV on average (under 1%), and by 0.17 eV at most.", "Segregation energies can depend more on the k-mesh than that average, where the dopant gives a carrier. A dopant can also give its carrier to the surface's own states, and its energy then needn't have levelled off by the deep reference's layer.", "Energies are electronic ones, extrapolated to no smearing, with no zero-point, thermal or entropy terms and no spin–orbit coupling. They hold for this slab and coverage, and the slab's size wasn't varied for this case."], "values": [{"quantity": "segregation energy to the top atomic layer", "definition": "The neutral slab's energy with the Ga atom there, less that with it in the sixth atomic layer, so it's negative where the shallower site is favoured. There is one Ga atom to 277 Å² of the face, so neither state is the dilute bulk's. Where a layer has several such sites, the lowest counts.", "eV": {"r²SCAN+rVV10": 0.33, "HSE06-D3(BJ)": 0.33, "rev-vdW-DF2": 0.33, "RPBE": 0.3, "ωB97M-V": 0.31}, "agreement": "The slab's 4 methods with dispersion agree on the sign, and span 0.02 eV, or 6% of r²SCAN+rVV10's value. RPBE, without dispersion, has the same sign as r²SCAN+rVV10."}, {"quantity": "segregation energy to the second atomic layer (a fourfold site next to one cation)", "definition": "As for the value before, at this site.", "eV": {"r²SCAN+rVV10": 0.17, "HSE06-D3(BJ)": 0.17, "rev-vdW-DF2": 0.14, "RPBE": 0.11, "ωB97M-V": 0.16}, "agreement": "The slab's 4 methods with dispersion agree on the sign, and span 0.03 eV, or 18% of r²SCAN+rVV10's value. RPBE, without dispersion, has the same sign as r²SCAN+rVV10."}, {"quantity": "segregation energy to the second atomic layer (a fourfold site next to two cations)", "definition": "As for the value before, at this site.", "eV": {"r²SCAN+rVV10": 0.23, "HSE06-D3(BJ)": 0.25, "rev-vdW-DF2": 0.24, "RPBE": 0.18, "ωB97M-V": 0.26}, "agreement": "The slab's 4 methods with dispersion agree on the sign, and span 0.03 eV, or 13% of r²SCAN+rVV10's value. RPBE, without dispersion, has the same sign as r²SCAN+rVV10."}, {"quantity": "segregation energy to the second atomic layer (a threefold site next to one cation)", "definition": "As for the value before, at this site.", "eV": {"r²SCAN+rVV10": 0.2, "HSE06-D3(BJ)": 0.21, "rev-vdW-DF2": 0.18, "RPBE": 0.13, "ωB97M-V": 0.18}, "agreement": "The slab's 4 methods with dispersion agree on the sign, and span 0.03 eV, or 15% of r²SCAN+rVV10's value. RPBE, without dispersion, has the same sign as r²SCAN+rVV10."}, {"quantity": "segregation energy to the fourth atomic layer", "definition": "As for the value before, at this site.", "eV": {"r²SCAN+rVV10": -0.07, "HSE06-D3(BJ)": -0.07, "rev-vdW-DF2": -0.05, "RPBE": -0.05, "ωB97M-V": -0.08}, "agreement": "The slab's 4 methods with dispersion agree on the sign, and span 0.03 eV. RPBE, without dispersion, has the same sign as r²SCAN+rVV10."}], "states": {"about": "All of these are r²SCAN+rVV10's, unless a key names another method. An atom's number is its place in the cell, and a bonded neighbour is any atom within about 1.3 times the sum of the covalent radii, which at a saddle can be a mere contact. A slab's gap and edges are those of the whole thin slab at its k-points, surface states and underside included, so they aren't the material's own. Those points omit Γ, so they can overstate even the slab's gap, and serve only to compare states. The dipole is the whole cell's, and is positive where its positive end is on top.", "each": [{"state": "Ga in the top atomic layer", "formula": "GaIn₈₁P₈₂H₂₄", "forms_relaxed_by_dft": 1, "bonded_neighbours_Å": {"Ga2": "P3 2.34, In11 2.68, In10 2.68"}, "bader_charges_e": {"Ga2": 0.34}, "gap_eV": {"r²SCAN+rVV10": 1.42, "HSE06-D3(BJ)": 1.73}, "band_edges_from_the_vacuum_eV": {"r²SCAN+rVV10": {"highest_filled": -4.72, "lowest_empty": -3.3}, "HSE06-D3(BJ)": {"highest_filled": -4.8, "lowest_empty": -3.07}}, "dipole_e_Å": 0.26, "positions_Å": "Ga2 8.39 7.47 21.20; P3 8.39 9.78 21.63; In10 6.15 6.32 20.28; In11 10.63 6.33 20.28"}, {"state": "Ga in the second atomic layer (a fourfold site next to one cation)", "formula": "GaIn₈₁P₈₂H₂₄", "forms_relaxed_by_dft": 1, "bonded_neighbours_Å": {"Ga14": "P3 2.36, P30 2.36, P34 2.38, In13 2.99"}, "bader_charges_e": {"Ga14": 0.75}, "gap_eV": {"r²SCAN+rVV10": 1.42, "HSE06-D3(BJ)": 1.73}, "band_edges_from_the_vacuum_eV": {"r²SCAN+rVV10": {"highest_filled": -4.69, "lowest_empty": -3.27}, "HSE06-D3(BJ)": {"highest_filled": -4.76, "lowest_empty": -3.03}}, "dipole_e_Å": 0.28, "positions_Å": "P3 8.23 10.05 21.50; In13 3.60 10.37 20.06; Ga14 6.58 10.31 19.84; P30 6.29 8.34 18.57; P34 6.35 12.41 18.75"}, {"state": "Ga in the second atomic layer (a fourfold site next to two cations)", "formula": "GaIn₈₁P₈₂H₂₄", "forms_relaxed_by_dft": 1, "bonded_neighbours_Å": {"Ga10": "P26 2.43, P30 2.44, In2 2.67, In9 2.71"}, "bader_charges_e": {"Ga10": 0.34}, "gap_eV": {"r²SCAN+rVV10": 1.42, "HSE06-D3(BJ)": 1.72}, "band_edges_from_the_vacuum_eV": {"r²SCAN+rVV10": {"highest_filled": -4.7, "lowest_empty": -3.28}, "HSE06-D3(BJ)": {"highest_filled": -4.77, "lowest_empty": -3.05}}, "dipole_e_Å": 0.26, "positions_Å": "In2 8.25 7.35 21.23; In9 3.38 6.28 19.80; Ga10 6.08 6.32 20.05; P26 6.35 4.30 18.72; P30 6.28 8.21 18.52"}, {"state": "Ga in the second atomic layer (a threefold site next to one cation)", "formula": "GaIn₈₁P₈₂H₂₄", "forms_relaxed_by_dft": 1, "bonded_neighbours_Å": {"Ga9": "P29 2.36, P25 2.36, In10 2.71"}, "bader_charges_e": {"Ga9": 0.51}, "gap_eV": {"r²SCAN+rVV10": 1.42, "HSE06-D3(BJ)": 1.72}, "band_edges_from_the_vacuum_eV": {"r²SCAN+rVV10": {"highest_filled": -4.73, "lowest_empty": -3.31}, "HSE06-D3(BJ)": {"highest_filled": -4.8, "lowest_empty": -3.08}}, "dipole_e_Å": 0.24, "positions_Å": "Ga9 3.20 6.26 19.60; In10 5.84 6.31 20.23; P25 2.25 4.22 18.90; P29 2.23 8.27 18.84"}, {"state": "Ga in the fourth atomic layer", "formula": "GaIn₈₁P₈₂H₂₄", "forms_relaxed_by_dft": 5, "bonded_neighbours_Å": {"Ga47": "P30 2.37, P31 2.37, P59 2.38, P63 2.39"}, "bader_charges_e": {"Ga47": 0.92}, "gap_eV": {"r²SCAN+rVV10": 1.4, "HSE06-D3(BJ)": 1.69}, "band_edges_from_the_vacuum_eV": {"r²SCAN+rVV10": {"highest_filled": -4.67, "lowest_empty": -3.27}, "HSE06-D3(BJ)": {"highest_filled": -4.74, "lowest_empty": -3.05}}, "dipole_e_Å": 0.28, "positions_Å": "P30 6.43 8.26 18.43; P31 10.36 8.26 18.42; Ga47 8.39 8.31 17.09; P59 8.39 6.35 15.74; P63 8.39 10.33 15.80"}, {"state": "Ga in the sixth atomic layer", "formula": "GaIn₈₁P₈₂H₂₄", "forms_relaxed_by_dft": 2, "bonded_neighbours_Å": {"Ga74": "P59 2.38, P94 2.39, P90 2.39, P58 2.40"}, "bader_charges_e": {"Ga74": 0.93}, "gap_eV": {"r²SCAN+rVV10": 1.43, "HSE06-D3(BJ)": 1.73}, "band_edges_from_the_vacuum_eV": {"r²SCAN+rVV10": {"highest_filled": -4.69, "lowest_empty": -3.26}, "HSE06-D3(BJ)": {"highest_filled": -4.77, "lowest_empty": -3.03}}, "dipole_e_Å": 0.28, "positions_Å": "P58 4.34 6.22 15.61; P59 8.26 6.22 15.57; Ga74 6.30 6.23 14.22; P90 6.29 4.28 12.84; P94 6.32 8.21 12.90"}]}, "run_times": ["r²SCAN+rVV10 relaxation in our DFT code, with the learned potential PET-MAD choosing the steps, 11 runs (188 atoms): 275 to 1,642 s each on 16 vCPUs (AMD EPYC, Intel Xeon).", "r²SCAN+rVV10 single point in our DFT code, with a search for lower electronic states, 11 runs (188 atoms): 234 to 921 s each on 16 vCPUs (AMD EPYC, Intel Xeon).", "rev-vdW-DF2 single point in our DFT code, with a search for lower electronic states, 6 runs (188 atoms): 228 to 648 s each on 16 vCPUs (AMD EPYC, AMD EPYC 9755, Intel Xeon, Intel Xeon 6975P-C).", "RPBE single point in our DFT code, with a search for lower electronic states, 6 runs (188 atoms): 207 to 611 s each on 16 vCPUs (AMD EPYC, Intel Xeon).", "HSE06-D3(BJ) single point in our DFT code, with a search for lower electronic states, 6 runs (188 atoms): 1,795 to 3,072 s each on 32 vCPUs (AMD EPYC 9755, Intel Xeon).", "ωB97M-V single point in our DFT code, with a search for lower electronic states, 6 runs (188 atoms): 4,724 to 9,412 s each on 32 vCPUs (AMD EPYC 9755, Intel Xeon)."]}